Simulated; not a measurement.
{"material": "amorphous SiO₂/largely crystalline HfO₂ with an oxide layer of 50% Gd and 50% Ta", "family": "dipole layers between amorphous silica and largely crystalline hafnia", "design": {"dopant": "Gd", "codopant": "Ta", "share": 50}, "added_cations_1e14_per_cm2": {"Gd": 3.63, "Ta": 3.63}, "method": "Learned potentials made this structure. NEP89 quenched the two films, and PET-MAD relaxed them, and then, with every mass set to 25 u, melted the middle of the stack at 5000 K, held it at 3200 K for 4.5 ps, cooled it to 1400 K in 9 ps and then to 100 K, and relaxed it. r²SCAN in VASP at 420 eV (PAW, Γ point, dipole correction) then relaxed it for up to 12 steps, towards 0.12 eV/Å. Atoms tagged 0 stayed where the potentials put them, and those tagged 2 moved as one body. A threshold shift is the vacuum step of a blank, which is the same stack with a layer of HfO₂, less this stack's. The learned potential is poor for open 4f shells, so it melted Y in place of Gd, and only the DFT relaxation tells the two apart. There Gd is trivalent, with its 4f electrons held in the core, so their levels are left out of the gap. Our DFT code has no PAW file of Eu, Gd or Yb with 4f in the core, so VASP calculated these cells. The undoped ones are our DFT code's.", "check_against_measurements": "This method missed its check: for six elements, differences between mean shifts were 0.32 V off, where 0.25 was allowed and predicting no change gives 0.44. That supports a large change's direction, and not its size. The other quantities are unchecked. Measured with Gd alone, in other stacks: about −0.35 V from a cap of unknown dose, though +0.11 V without the gate's silicon overlayer (Caraveo-Frescas et al., Applied Physics Letters, 2012).", "limits": "There is no silicon channel, gate metal or fixed charge, and the layer was put at the interface by hand. The potentials have no explicit long-range electrostatics. PET-MAD's energies favour large dipoles more than r²SCAN's do, so it probably exaggerates differences between layers. The slab's free faces can set its gap. The melt's height is fixed by an assumed volume for each oxide, which the added thickness mostly repeats.", "note": "This is one small glass. Its step scatters from glass to glass by 0.6 to 1.2 V, depending on the layer, so only the mean of many is a prediction. A state's shares are of its weight inside VASP's PAW spheres, and another division would give other shares.", "zero_of_the_shifts": "The blank only adds HfO₂ to HfO₂, which should shift nothing, yet its vacuum step lies 0.26 ± 0.05 V from that of the stack with no layer, for an unknown cause. So the zero of these shifts is unsure by about that much, and those from the blank were mostly more negative than the measured ones. This layer's mean shift is negative from the blank and positive from the stack with no layer, so the calculation doesn't show which way it moves a threshold.", "threshold_shift_of_all_cells_V": {"mean": -0.164, "standard_error": 0.07, "cells": 128, "mean_from_the_stack_with_no_layer": 0.1}, "r2SCAN": {"vacuum_step_hafnia_less_silica_eV": -1.822, "slab_gap_eV": 3.815, "highest_filled_state_shares": {"O": 0.92, "Si": 0.0, "Hf": 0.05, "Ta": 0.01, "Gd": 0.03}, "lowest_empty_state_shares": {"O": 0.15, "Si": 0.0, "Hf": 0.21, "Ta": 0.63, "Gd": 0.01}, "threshold_shift_V": 0.434, "largest_force_left_eV_per_angstrom": 0.31, "dopants": {"Gd": {"effective_coordination_number": 5.41, "oxygen_bond_angstrom": 2.304, "share_of_its_oxygens_on_Si": 0.11, "share_of_its_oxygens_on_Hf": 0.79}, "Ta": {"effective_coordination_number": 5.37, "oxygen_bond_angstrom": 1.964, "share_of_its_oxygens_on_Si": 0.3, "share_of_its_oxygens_on_Hf": 0.65}}, "Si_O_Si_bridges": 42, "oxygens_on_one_Si": 12, "O_O_bonds": 0}, "structure_from_the_learned_potentials": {"cell_angstrom": [10.5, 10.5, 29.0], "elements": "O O O Si O O Si Si O O O O O O Si O O Si Si O O O Si O O Si Si Si Si O O O Si Si O O O O O O O O O Si O Si O O O O O O Si Si Si O Si O Si O Si O O Si O Si Si O O O O O O O Hf O O O Hf O O O Hf O O O O Hf Hf Hf O Hf Hf Hf O Hf Hf O Hf O Hf Hf O O O Hf Hf O O O O O Hf O O O Hf O O O Hf Hf O Hf O Hf Hf O O O O O O O O O Hf O O O O O O O O Ta Gd Gd Ta Gd O O O O O O O O Gd O O O Ta Ta O O O O", "tags": "001010111011001110000110000011110101011110001100110011000111111100001100212122211211121222112121112111212212211112122212222121111112221122221212111111111111111111111111", "positions_angstrom": [[1.993, 1.491, 8.62], [4.124, 2.274, 7.223], [2.124, 8.895, 12.182], [9.264, 4.665, 5.698], [8.342, 0.348, 10.381], [5.684, 2.677, 5.191], [4.482, 10.005, 9.271], [3.79, 3.753, 10.959], [8.719, 2.464, 12.25], [8.797, 4.752, 7.253], [4.726, 7.881, 12.544], [0.828, 5.728, 9.451], [2.145, 7.383, 7.683], [10.11, 0.345, 8.375], [6.534, 5.172, 10.487], [9.68, 9.288, 12.287], [2.527, 4.706, 11.4], [0.971, 0.713, 7.612], [4.201, 2.12, 5.617], [4.209, 0.537, 5.255], [8.827, 8.846, 5.708], [3.776, 2.454, 11.894], [8.76, 10.133, 8.949], [0.707, 1.694, 6.329], [6.186, 9.282, 5.687], [2.077, 8.446, 6.45], [9.853, 7.606, 6.018], [4.667, 9.713, 6.076], [4.823, 1.209, 11.655], [3.182, 7.142, 10.631], [6.322, 1.721, 11.849], [6.735, 4.771, 8.918], [0.854, 7.152, 8.647], [8.929, 3.552, 11.067], [7.365, 2.613, 7.322], [3.522, 3.526, 9.417], [4.688, 10.034, 7.664], [0.889, 8.253, 9.836], [7.136, 8.892, 11.935], [8.796, 8.666, 9.732], [2.97, 9.631, 9.671], [10.065, 7.369, 7.644], [2.804, 2.816, 5.044], [7.881, 3.848, 8.24], [4.745, 0.902, 10.048], [9.39, 3.079, 16.562], [1.689, 9.894, 7.055], [1.978, 3.761, 7.321], [10.446, 4.079, 11.264], [6.332, 6.72, 10.734], [3.549, 8.567, 5.775], [7.71, 10.076, 7.711], [2.287, 8.524, 10.603], [0.974, 5.268, 11.003], [2.926, 2.761, 8.19], [8.186, 3.61, 5.025], [1.425, 3.113, 5.936], [4.474, 0.111, 12.764], [7.334, 2.102, 13.043], [6.728, 3.359, 13.83], [5.848, 8.119, 11.328], [7.845, 4.736, 11.32], [5.186, 2.295, 15.865], [8.506, 9.394, 11.206], [9.304, 6.249, 5.282], [7.235, 2.443, 5.7], [7.643, 9.903, 6.101], [7.726, 0.898, 5.409], [8.728, 3.18, 9.483], [5.211, 4.46, 11.048], [0.268, 4.088, 5.365], [0.856, 7.983, 5.466], [8.283, 4.962, 23.922], [9.483, 8.452, 20.322], [1.738, 3.21, 23.546], [9.303, 9.956, 18.046], [8.28, 1.463, 23.918], [0.267, 10.211, 22.161], [9.653, 8.46, 22.448], [1.449, 10.319, 18.765], [4.186, 5.275, 13.341], [0.265, 3.212, 22.159], [3.657, 9.227, 13.93], [8.984, 4.453, 15.887], [9.463, 4.996, 20.353], [2.99, 10.217, 21.963], [4.446, 10.208, 18.277], [1.739, 10.21, 23.548], [1.739, 6.709, 23.542], [6.99, 6.71, 23.55], [2.507, 7.362, 14.113], [2.979, 3.401, 19.887], [4.405, 8.462, 22.445], [3.145, 10.133, 19.733], [3.033, 8.462, 23.914], [8.189, 10.281, 19.764], [8.047, 6.798, 19.71], [5.586, 5.231, 16.187], [6.986, 3.21, 23.547], [6.995, 6.599, 17.871], [7.918, 3.043, 19.754], [0.231, 4.846, 18.814], [0.59, 1.461, 23.974], [1.778, 7.925, 19.717], [3.033, 4.96, 23.913], [9.653, 1.46, 22.447], [0.207, 8.61, 18.608], [5.842, 8.464, 23.975], [5.515, 3.209, 22.157], [3.883, 3.634, 18.074], [9.261, 1.508, 20.352], [1.417, 5.21, 17.183], [5.353, 1.544, 17.647], [2.992, 6.712, 21.959], [6.986, 5.021, 19.86], [5.518, 6.712, 22.16], [4.4, 1.46, 22.447], [0.592, 4.963, 23.972], [7.583, 8.602, 15.804], [8.241, 10.211, 21.964], [6.988, 10.211, 23.547], [9.651, 4.961, 22.447], [8.283, 8.46, 23.92], [5.096, 3.971, 14.812], [0.592, 8.458, 23.973], [5.647, 5.053, 18.227], [0.418, 8.703, 13.711], [1.839, 5.259, 20.002], [4.032, 6.669, 18.175], [6.841, 1.25, 19.504], [10.122, 7.245, 14.662], [8.24, 6.711, 21.964], [0.268, 6.71, 22.153], [5.841, 4.96, 23.972], [7.031, 8.595, 19.483], [7.511, 0.742, 13.983], [4.404, 4.96, 22.443], [5.839, 1.46, 23.973], [2.986, 3.206, 21.96], [3.032, 1.462, 23.923], [4.319, 5.023, 20.276], [8.237, 3.214, 21.963], [3.805, 1.532, 20.196], [5.519, 10.212, 22.154], [1.928, 9.955, 14.579], [2.251, 3.299, 16.816], [1.109, 0.207, 16.475], [8.707, 6.586, 16.078], [3.189, 6.742, 19.916], [5.844, 8.587, 17.361], [2.842, 1.526, 16.812], [3.05, 4.146, 15.391], [9.288, 3.42, 18.213], [8.604, 1.715, 16.29], [4.311, 8.523, 15.69], [9.668, 6.699, 18.265], [1.389, 3.076, 18.777], [5.422, 8.925, 9.998], [2.665, 6.854, 16.248], [1.068, 6.39, 12.164], [9.893, 10.025, 15.11], [4.193, 8.375, 20.358], [8.099, 10.466, 15.592], [3.107, 6.496, 12.497], [6.484, 3.23, 18.173], [1.227, 8.355, 16.902], [0.469, 2.599, 16.268], [6.616, 0.156, 16.924]]}, "structure_after_r2SCAN": {"cell_angstrom": [10.5, 10.5, 29.0], "elements": "O O O Si O O Si Si O O O O O O Si O O Si Si O O O Si O O Si Si Si Si O O O Si Si O O O O O O O O O Si O Si O O O O O O Si Si Si O Si O Si O Si O O Si O Si Si O O O O O O O Hf O O O Hf O O O Hf O O O O Hf Hf Hf O Hf Hf Hf O Hf Hf O Hf O Hf Hf O O O Hf Hf O O O O O Hf O O O Hf O O O Hf Hf O Hf O Hf Hf O O O O O O O O O Hf O O O O O O O O Ta Gd Gd Ta Gd O O O O O O O O Gd O O O Ta Ta O O O O", "tags": "001010111011001110000110000011110101011110001100110011000111111100001100212122211211121222112121112111212212211112122212222121111112221122221212111111111111111111111111", "positions_angstrom": [[1.993, 1.491, 8.62], [4.124, 2.274, 7.223], [2.026, 9.103, 12.158], [9.264, 4.665, 5.698], [8.207, 0.492, 10.294], [5.684, 2.677, 5.191], [4.543, 10.075, 9.265], [3.854, 3.834, 10.9], [8.783, 2.615, 12.258], [8.797, 4.752, 7.253], [4.743, 8.032, 12.51], [0.867, 5.769, 9.488], [2.145, 7.383, 7.683], [10.11, 0.345, 8.375], [6.604, 5.251, 10.465], [9.635, 9.761, 12.287], [2.624, 4.801, 11.372], [0.971, 0.713, 7.612], [4.201, 2.12, 5.617], [4.209, 0.537, 5.255], [8.827, 8.846, 5.708], [3.803, 2.497, 11.778], [8.737, 10.201, 8.943], [0.707, 1.694, 6.329], [6.186, 9.282, 5.687], [2.077, 8.446, 6.45], [9.853, 7.606, 6.018], [4.667, 9.713, 6.076], [4.954, 1.354, 11.557], [3.161, 7.292, 10.676], [6.385, 1.968, 11.9], [6.773, 4.826, 8.9], [0.854, 7.152, 8.647], [9.016, 3.632, 11.021], [7.365, 2.613, 7.322], [3.533, 3.589, 9.371], [4.688, 10.034, 7.664], [0.909, 8.319, 9.782], [7.149, 9.008, 11.952], [8.834, 8.789, 9.814], [3.031, 9.774, 9.742], [10.065, 7.369, 7.644], [2.804, 2.816, 5.044], [7.881, 3.848, 8.24], [4.943, 0.988, 9.963], [9.615, 3.743, 16.526], [1.689, 9.894, 7.055], [1.978, 3.761, 7.321], [10.558, 4.074, 11.222], [6.368, 6.786, 10.781], [3.549, 8.567, 5.775], [7.71, 10.076, 7.711], [2.254, 8.674, 10.603], [1.057, 5.298, 11.03], [2.926, 2.761, 8.19], [8.186, 3.61, 5.025], [1.425, 3.113, 5.936], [4.64, 0.198, 12.6], [7.383, 2.437, 13.074], [6.842, 3.801, 13.724], [5.886, 8.208, 11.318], [7.973, 4.864, 11.236], [5.356, 2.962, 15.86], [8.465, 9.618, 11.212], [9.304, 6.249, 5.282], [7.235, 2.443, 5.7], [7.643, 9.903, 6.101], [7.726, 0.898, 5.409], [8.768, 3.207, 9.463], [5.294, 4.49, 10.991], [0.268, 4.088, 5.365], [0.856, 7.983, 5.466], [8.4, 5.73, 23.851], [9.658, 9.224, 20.236], [1.856, 3.977, 23.475], [9.304, 10.637, 17.894], [8.398, 2.231, 23.847], [0.384, 10.978, 22.09], [9.771, 9.227, 22.376], [1.558, 10.913, 18.711], [4.317, 5.436, 13.233], [0.382, 3.979, 22.088], [3.725, 9.468, 13.796], [9.206, 5.041, 15.738], [9.601, 5.799, 20.31], [3.107, 10.985, 21.892], [4.522, 10.929, 18.229], [1.856, 10.978, 23.478], [1.857, 7.477, 23.471], [7.107, 7.478, 23.479], [2.671, 7.624, 14.106], [3.157, 4.144, 19.843], [4.523, 9.23, 22.374], [3.258, 10.943, 19.679], [3.151, 9.23, 23.844], [8.283, 11.012, 19.708], [8.2, 7.522, 19.658], [6.153, 5.854, 16.076], [7.103, 3.977, 23.476], [7.109, 7.352, 17.898], [8.072, 3.753, 19.689], [0.387, 5.602, 18.813], [0.708, 2.229, 23.904], [1.798, 8.253, 19.236], [3.151, 5.727, 23.842], [9.77, 2.228, 22.376], [0.248, 9.307, 18.425], [5.959, 9.232, 23.904], [5.632, 3.977, 22.086], [4.112, 4.338, 18.073], [9.409, 2.242, 20.274], [1.488, 5.857, 17.146], [5.448, 2.267, 17.649], [3.109, 7.48, 21.888], [7.15, 5.72, 19.778], [5.635, 7.48, 22.089], [4.518, 2.227, 22.376], [0.71, 5.731, 23.901], [7.689, 9.269, 15.894], [8.358, 10.978, 21.893], [7.106, 10.978, 23.476], [9.768, 5.728, 22.376], [8.401, 9.228, 23.849], [5.383, 4.586, 14.797], [0.71, 9.225, 23.902], [5.874, 5.735, 18.136], [0.391, 9.355, 13.715], [2.001, 5.88, 20.032], [4.26, 7.299, 18.112], [6.956, 1.989, 19.564], [10.103, 7.89, 14.616], [8.357, 7.478, 21.893], [0.385, 7.478, 22.082], [5.958, 5.728, 23.901], [7.162, 9.32, 19.545], [7.538, 1.23, 14.176], [4.522, 5.728, 22.372], [5.957, 2.228, 23.902], [3.104, 3.974, 21.889], [3.149, 2.23, 23.852], [4.477, 5.755, 20.237], [8.354, 3.982, 21.892], [3.973, 2.281, 20.142], [5.637, 10.979, 22.083], [2.104, 10.434, 14.418], [2.428, 4.024, 16.82], [1.382, 0.866, 16.289], [8.597, 7.105, 15.945], [3.316, 7.409, 19.829], [5.905, 9.277, 17.349], [3.069, 2.247, 16.838], [3.394, 5.011, 15.577], [9.488, 4.19, 18.163], [8.796, 2.391, 16.361], [4.398, 9.072, 15.628], [9.746, 7.384, 18.179], [1.582, 3.806, 18.72], [5.468, 8.962, 9.962], [2.72, 7.501, 16.283], [1.122, 6.392, 12.22], [10.048, 10.742, 15.03], [4.142, 9.15, 20.281], [8.288, 11.092, 15.785], [3.113, 6.636, 12.512], [6.676, 3.898, 18.123], [1.23, 9.104, 16.711], [0.694, 3.275, 16.203], [6.727, 0.875, 17.024]]}, "run_times": ["melt and quench of 2 cells with the learned potential PET-MAD, 64 runs (168 atoms): 2,312 to 5,656 s each on 4 vCPUs (AMD EPYC, Intel Xeon).", "r²SCAN relaxation in VASP, 128 runs (168 atoms): 1,260 to 5,704 s each on 16 vCPUs (AMD EPYC, Intel Xeon).", "HSE06 single point in VASP, 4 runs (168 atoms): 2,047 to 4,325 s each on 16 vCPUs (AMD EPYC)."]}